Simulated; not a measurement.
{"formula": "Rb2LiAl3H12", "space_group": "R-3m", "property": "electric field gradients and quadrupole couplings", "method": {"name": "r²SCAN", "program": "dft", "known_error": "In our tests on 74 crystals, 83 quadrupole couplings of various elements lay typically 10% from the measured ones, and within 25% four times in five, though small ones can be far off."}, "notes": ["The gradients are for atoms at rest. Vzz is the tensor's principal value of largest size. A coupling is the size of eQVzz/h, for the isotope's tabulated quadrupole moment Q (Stone, IAEA, INDC(NDS)-0833, 2021). A site's number counts its element's sites in the structure's order.", "Our tests had no ²H.", "The remaining notes are on the crystal's structure and ground state.", "The gap in r²SCAN is typically 20 to 30% too narrow, by our tests."], "values": {"sites": {"Rb": {"Vzz_1e21_V_per_m2": 0.086, "asymmetry": 0.0, "isotope": "87Rb", "quadrupole_coupling_size_MHz": 0.277, "highest_NQR_line_MHz": 0.139}, "Li": {"Vzz_1e21_V_per_m2": -0.008, "asymmetry": 0.0, "isotope": "7Li", "quadrupole_coupling_size_MHz": 0.0082, "highest_NQR_line_MHz": 0.0041}, "Al": {"Vzz_1e21_V_per_m2": -3.35, "asymmetry": 0.23, "Vzz_axis": "towards a neighbouring H", "isotope": "27Al", "quadrupole_coupling_size_MHz": 11.9, "highest_NQR_line_MHz": 3.52}, "H1": {"Vzz_1e21_V_per_m2": 1.09, "asymmetry": 0.24, "isotope": "2H", "quadrupole_coupling_size_MHz": 0.075, "highest_NQR_line_MHz": 0.061}, "H2": {"Vzz_1e21_V_per_m2": 0.79, "asymmetry": 0.18, "isotope": "2H", "quadrupole_coupling_size_MHz": 0.055, "highest_NQR_line_MHz": 0.044}}}, "structure": {"cell": {"a": 6.598, "c": 16.491}, "sites": [["Rb", "6c", 0, 0, 0.3795], ["Li", "3a", 0, 0, 0], ["Al", "9d", 0.5, 0, 0.5], ["H", "18h", 0.1303, 0.8697, 0.1801], ["H", "18h", 0.1445, 0.8555, 0.934]], "relaxed_in": "r²SCAN", "starting_structure": "a guess, made by putting other elements into another crystal's structure, and relaxing or resizing it with learned potentials"}, "ground_state": {"method": "r²SCAN", "program": "dft", "energy_above_hull_meV_per_atom": 1, "magnetic_order": "none"}, "notes_on_the_results": {"notes": ["By Löwdin's projections, Al's p orbital along the axis of Vzz holds 0.78 electrons, and the two across it 0.55 each on average. These counts move charge from anions to cations, so they compare only between sites with like neighbours, and to about 0.03 electron. In our tests such counts followed large changes of a gradient, but not always those of about 10%."]}, "run_times": {"this_property": ["r²SCAN single point with electric field gradients (18 atoms, 6×6×6 k-mesh): 10 s on 4 vCPUs (Intel Xeon).", "r²SCAN single point (18 atoms, 6×6×6 k-mesh): 11 s on 4 vCPUs (Intel Xeon).", "Together these used 84 vCPU-seconds."]}}